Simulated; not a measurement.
{"series": "Permittivity and gap: perovskite SrTiO₃ with 2 M for Sr and 2 Zr for Ti in 8 formula units, with its cations in a quasi-random order, stress-free", "what_changes": "M", "about": "These values are gathered from the members' own records, and the series may have further members that aren't given here. A pair of members is compared in the methods that have both. The methods disagree on it if two put it in opposite orders, each by more than any stated margin, and it's otherwise too close to tell if one is within that margin. Signs are counted likewise. A percentage is null where the mean size is within the margin. Agreement between methods doesn't show that they're right.", "quantities": [{"quantity": "1000 over the mean static permittivity", "methods_and_checks": ["DFT in VASP at 0 K, in small ordered cells, from structures that the learned potential PET-MAD proposed. Each functional has its own relaxations. A ferroelectric cell's permittivity is that of one frozen domain. So a dopant or strain that makes it more polar can lower it here, and yet raise it at room temperature, by bringing the Curie point nearer. No such permittivity has a check against measurements. Of the checks against measurements that bear on such cells, r²SCAN+rVV10 passed 2 and missed 3, as the members' records say. It missed the check of changes with doping and alloying. A doped cell is one arrangement in one shape of cell, either of which can decide the sign of a change. Undoped SrTiO₃ is slightly ferroelectric here in r²SCAN+rVV10 and PBEsol, but not in the LDA, so a change that undoes this can raise its permittivity. The real crystal isn't polar even when cold, because of its ions' quantum motion, which is left out here."], "members": [{"member": "Ba", "note": "As the cell repeats, its added Ba and Zr atoms form endless rows of sites under 4 Å apart. Its own record lists a doubt.", "r²SCAN+rVV10": 14.8, "PBEsol": 14.8, "LDA": 12.0}, {"member": "Ca", "note": "As the cell repeats, its added Ca and Zr atoms form endless rows of sites under 4 Å apart. Its own record lists a doubt."}]}, {"quantity": "the permittivity between fields of ±1 MV/cm along the most polarisable axis", "methods_and_checks": ["DFT in VASP at 0 K, in small ordered cells, from structures that the learned potential PET-MAD proposed. Each functional has its own relaxations. Of the checks against measurements that bear on such cells, r²SCAN+rVV10 passed none and missed 1, as the members' records say. A doped cell is one arrangement in one shape of cell, either of which can decide the sign of a change."], "members": [{"member": "Ba", "note": "As the cell repeats, its added Ba and Zr atoms form endless rows of sites under 4 Å apart. The field switches it in every functional. Its own record lists a doubt.", "r²SCAN+rVV10": 163.0, "PBEsol": 171.0, "LDA": 152.0}, {"member": "Ca", "note": "As the cell repeats, its added Ca and Zr atoms form endless rows of sites under 4 Å apart. Its own record lists a doubt."}]}, {"quantity": "the gap, in eV", "methods_and_checks": ["DFT in VASP at 0 K, in small ordered cells, from structures that the learned potential PET-MAD proposed. Each functional has its own relaxations, but for the hybrids and any G₀W₀, which are on the r²SCAN+rVV10 structures. Of the checks against measurements that bear on such cells, HSE06 passed 1 and missed none, as the members' records say. A doped cell is one arrangement in one shape of cell, either of which can decide the sign of a change."], "members": [{"member": "Ba", "note": "As the cell repeats, its added Ba and Zr atoms form endless rows of sites under 4 Å apart. Its own record lists a doubt.", "r²SCAN+rVV10": 2.78, "PBEsol": 2.41, "LDA": 2.27, "HSE06": 3.91, "dielectric-dependent hybrid": 4.03}, {"member": "Ca", "note": "As the cell repeats, its added Ca and Zr atoms form endless rows of sites under 4 Å apart. Its own record lists a doubt.", "r²SCAN+rVV10": 2.84, "PBEsol": 2.48, "LDA": 2.41, "HSE06": 3.99, "dielectric-dependent hybrid": 4.1}], "agreement": {"margin": 0.02, "all methods": {"on_each_member's_sign": {"agree": 2, "disagree": 0}, "on_each_pair's_order": {"agree": 1, "disagree": 0}}, "PBEsol against r²SCAN+rVV10": {"on_each_member's_sign": {"agree": 2, "disagree": 0}, "on_each_pair's_order": {"agree": 1, "disagree": 0}, "mean_difference": -0.365, "mean_absolute_difference_as_percent_of_the_mean_size": 13.0, "mean_absolute_difference_in_changes_between_members_as_percent_of_their_mean_size": 16.7}, "LDA against r²SCAN+rVV10": {"on_each_member's_sign": {"agree": 2, "disagree": 0}, "on_each_pair's_order": {"agree": 1, "disagree": 0}, "mean_difference": -0.47, "mean_absolute_difference_as_percent_of_the_mean_size": 16.7, "mean_absolute_difference_in_changes_between_members_as_percent_of_their_mean_size": 133.3}, "HSE06 against r²SCAN+rVV10": {"on_each_member's_sign": {"agree": 2, "disagree": 0}, "on_each_pair's_order": {"agree": 1, "disagree": 0}, "mean_difference": 1.14, "mean_absolute_difference_as_percent_of_the_mean_size": 40.6, "mean_absolute_difference_in_changes_between_members_as_percent_of_their_mean_size": 33.3}, "dielectric-dependent hybrid against r²SCAN+rVV10": {"on_each_member's_sign": {"agree": 2, "disagree": 0}, "on_each_pair's_order": {"agree": 1, "disagree": 0}, "mean_difference": 1.26, "mean_absolute_difference_as_percent_of_the_mean_size": 44.7, "mean_absolute_difference_in_changes_between_members_as_percent_of_their_mean_size": 16.7}}}]}